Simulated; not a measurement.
{"formula": "Nd2Tc2O7", "space_group": "Fd-3m", "property": "band gap and magnetic moments under pressure", "method": {"name": "r²SCAN, from cells of slightly less and more volume with the shape and atoms relaxed, at 0 K", "program": "our DFT code", "known_error": "In our tests of r²SCAN on nine mostly stiff crystals without moments, the gap's dE/d ln V was on average 1.0 eV from the measured one and its dE/dP 7 meV per GPa, though a soft crystal's error per GPa can be many times that, and those tests say nothing of a magnet's slopes; none of those tests used our PAW files with 4f in the core."}, "notes": ["With 4f held in the core, the band edges are those of the other electrons, and the real crystal may have a 4f level between them.", "The remaining notes are on the crystal's structure and ground state.", "Nd is calculated as trivalent, with its 4f electrons held in the core, so their moment and levels are left out. Its PAW file is pslibrary's, regenerated with an added f projector that was set by agreement with VASP.", "r²SCAN can choose the wrong magnetic order, or give one to a crystal that really has none."], "caution": "The crystal's structure or ground state is in some doubt; see the notes after the results.", "structure": {"origin_choice": 2, "cell": {"a": 10.449}, "sites": [["Nd", "16c", 0, 0, 0], ["Tc", "16d", 0.5, 0.5, 0.5], ["O", "8a", 0.125, 0.125, 0.125], ["O", "48f", 0.42, 0.125, 0.125]], "relaxed_in": "r²SCAN", "starting_structure": "a calculated one from the Materials Project"}, "values": {"gap_slope_with_pressure_meV_per_GPa": -6.3, "gap_slope_with_log_volume_eV": 1.25, "least_direct_gap_slope_with_log_volume_eV": 1.55, "log_moment_slope_with_log_volume": 0.25, "hydrostatic_bulk_modulus_GPa": 197}, "ground_state": {"method": "r²SCAN", "program": "our DFT code", "energy_above_hull_meV_per_atom": 0, "band_gap_eV": 1.48, "magnetic_order_without_4f_moments": "antiferromagnetic"}, "notes_on_the_results": {"notes": ["With 2% less and more volume (steps of 0.02 in ln V), and the shape and atoms relaxed, in the same magnetic order, the pressure changes by +4.12 and −3.78 GPa, which is a bulk modulus of 197 GPa.", "The r²SCAN gap changes by −25 meV when squeezed and by +25 meV when stretched, so dE/d ln V is 1.25 eV and dE/dP is −6.3 meV per GPa.", "The least direct gap changes by −33 meV when squeezed and by +29 meV when stretched, so its dE/d ln V is 1.55 eV and its dE/dP is −7.8 meV per GPa.", "The integral of the spin density's size, which is 0.49 μB per atom, changes by −0.51% when squeezed and by +0.48% when stretched, so d ln m/d ln V is 0.25.", "The remaining notes are on the crystal's structure and ground state.", "In its magnetic order, a distortion shifts atoms by up to 0.03 Å, which is averaged out in the structure that is given.", "Without a U, the gap in r²SCAN of a compound with moments on an open d shell can be several times too narrow."]}, "run_times": {"this_property": ["Our DFT code, r²SCAN relaxation in a fixed cell, 5 runs (44 atoms, 64 k-points, spin-polarised): from 32 s (1 step) to 74 s (5 steps) on 16 vCPUs (AMD EPYC), summing to 4.6 min.", "Our DFT code, r²SCAN single point with band energies, 3 runs (44 atoms, 64 k-points, bands at 22 k-points, spin-polarised): 51 to 53 s each on 16 vCPUs (AMD EPYC), summing to 2.6 min.", "Together these used 1.9 vCPU-hours."]}}